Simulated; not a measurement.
{"formula": "CsLiSnBr6", "space_group": "P312", "property": "Bader charges", "method": {"name": "r²SCAN+rVV10, with Bader's analysis of the density", "program": "our DFT code", "known_error": "In our tests on over 100 crystals, our DFT code's and VASP's mean charges of an element differed by 0.01 e in the median, and by about 0.3 e at most, in perchlorates, where our DFT code's match a calculation with all the electrons."}, "notes": ["A Bader charge is not an oxidation state: in a salt it's usually smaller, and in an alloy it also counts how the atoms share the space.", "Our own script averages the atoms' charges, and gives any maximum of the density on a bond between two like atoms of a non-metal or metalloid to those atoms.", "The values leave out spin–orbit coupling.", "The remaining notes are on the crystal's structure and ground state.", "The gap of a halide in r²SCAN+rVV10 is typically 25 to 35% too narrow, by our tests."], "structure": {"cell": {"a": 6.845, "c": 8.153}, "sites": [["Cs", "1a", 0, 0, 0], ["Li", "1d", "1/3", "2/3", 0.5], ["Sn", "1f", "2/3", "1/3", 0.5], ["Br", "6l", 0.3662, 0.0091, 0.6856]], "relaxed_in": "r²SCAN+rVV10", "starting_structure": "a calculated one from the Alexandria database"}, "values": {"mean_charges_e": {"Cs": 0.88, "Li": 0.91, "Sn": 1.82, "Br": -0.6}, "mean_basin_volumes_Å3": {"Cs": 39.4, "Li": 3.8, "Sn": 14.6, "Br": 39.3}}, "ground_state": {"method": "r²SCAN+rVV10", "program": "our DFT code", "energy_above_hull_meV_per_atom": 74, "magnetic_order": "none"}, "notes_on_the_results": {"notes": ["The basins leave out 11% of the cell, where the density is under 0.001 electrons per bohr³."]}, "run_times": {"this_property": ["Our DFT code, r²SCAN+rVV10 single point with Bader charges (9 atoms, 150 k-points): 40 s on 4 vCPUs (Intel Xeon)."]}}